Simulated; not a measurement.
{"formula": "Pd2S3", "space_group": "Pmmn", "property": "quasiparticle band gap", "method": {"name": "G₀W₀ from HSE06 with the DFT code's correction for the incomplete basis, without phonons or spin–orbit coupling, but for the values that name the coupling", "program": "The DFT code, with the basis correction from", "known_error": "In our tests on 16 compounds of Ru, Pd, Os or Pt, G₀W₀ from HSE06 with the basis correction and the self-energy's diagonal alone missed 11 measured band gaps by 0.3 eV on average (by 53% in the median) and by 0.7 at worst, and was too wide in 10 and too narrow in 1. It lay from 0.14 eV above to 1.04 eV above the 5 measured optical gaps, which excitons can lower, and differed from them by 27% in the median. Spin–orbit coupling was included in 3 of those tests."}, "notes": ["For the gap with spin–orbit coupling, each band edge is moved as the coupling moves it in r²SCAN.", "Coordinates of k are in the reciprocal axes of the conventional cell."], "structure": {"origin_choice": 2, "cell": {"a": 5.713, "b": 5.791, "c": 6.409}, "sites": [["Pd", "4c", 0, 0, 0], ["S", "2a", 0.25, 0.25, 0.2001], ["S", "4e", 0.25, 0.0701, 0.7194]], "relaxed_in": "r²SCAN+rVV10", "starting_structure": "a calculated one from the Open Quantum Materials Database"}, "values": {"band_gap_eV": 1.2, "gap_type": "indirect", "valence_top_at": "Γ", "conduction_bottom_at": "zone-boundary point k = (0.5, 0.5, 0.5)", "least_direct_gap_eV": 1.4, "least_direct_gap_at": "Γ", "numerical_error_eV": 0.25, "quasiparticle_weight_at_valence_top": 0.76, "quasiparticle_weight_at_conduction_bottom": 0.76, "gap_between_the_same_states_in_HSE06_eV": 1.07, "gap_between_the_same_states_with_bare_exchange_eV": 7.0, "band_gap_with_spin_orbit_eV": 1.19, "least_direct_gap_with_spin_orbit_eV": 1.38}, "ground_state": {"method": "r²SCAN+rVV10", "program": "dft", "energy_above_hull_meV_per_atom": 85, "band_gap_eV": 0.24, "magnetic_order": "none"}, "notes_on_the_results": {"notes": ["On 64 k-points, with the screening and the empty bands cut off at 100 eV, G₀W₀'s gap is an unconverged 1.03 eV between the final edge states. Extrapolating the mesh, from 32 and 64 points, changes that by −0.01 eV. The DFT code's own correction for the incomplete basis, taken from two further runs on that finer mesh, one without it and one with it and with the program's own choice of bands and screening cutoff, changes it by +0.18 eV. The numerical error is about ±0.25 eV, mostly from the basis. The basis's share of that error isn't measured for this crystal, but is taken as 40% of the correction, and at least 0.25 eV.", "The compact d levels of Pd converge very slowly with the basis in GW, so where they form a band edge, the gap rests on the DFT code's correction for that basis, and may be off by a few tenths of an eV. Its accuracy isn't established for Pd, where the error may be larger.", "Spin–orbit coupling changes r²SCAN's gap by under 0.02 eV.", "As is usual, this G₀W₀ takes only the self-energy's diagonal, and linearises the quasiparticle equation. The weights Z are from the runs without the basis correction.", "The DFT code gives the quasiparticle levels and their correction for the basis, and our own scripts extrapolate them in k-points and interpolate them onto a denser mesh of k-points."]}, "run_times": {"this_property": ["G₀W₀@HSE06 quasiparticle energies with their ground state, 2 runs (10 atoms, 536 bands, 100 eV screening cutoff): 32 s (32 k-points) and 53 s (64 k-points) on 16 vCPUs (AMD EPYC).", "r²SCAN+rVV10 single point with band energies, 2 runs (10 atoms, 120 k-points): 5 s (bands at 1 k-point) and 12 s (bands at 17 k-points) on 4 vCPUs (AMD EPYC).", "G₀W₀@HSE06 quasiparticle energies without the basis correction, with their ground state (10 atoms, 64 k-points, 536 bands, 100 eV screening cutoff): 3.0 min on 4 vCPUs (Intel Xeon).", "G₀W₀@HSE06 quasiparticle energies with the basis correction, with their ground state (10 atoms, 64 k-points, 333 bands, 100 eV screening cutoff): 2.7 min on 4 vCPUs (Intel Xeon).", "r²SCAN single point, 2 runs (10 atoms): 7 s (48 k-points) and 15 s (200 k-points) on 4 vCPUs (AMD EPYC).", "r²SCAN single point with band energies (10 atoms, 120 k-points, bands at 139 k-points): 10 s on 16 vCPUs (AMD EPYC).", "r²SCAN single point with band energies (10 atoms, 120 k-points, bands at 16 k-points): 13 s on 4 vCPUs (AMD EPYC).", "r²SCAN+SOC single point with band energies (10 atoms, 96 k-points, with a search for the band edges over many further k-points): 11 s on 16 vCPUs (AMD EPYC).", "r²SCAN single point with band energies (10 atoms, 120 k-points, bands at 1 k-point): 12 s on 4 vCPUs (AMD EPYC).", "Together these used 55 vCPU-minutes."]}}